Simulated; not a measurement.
{"formula": "AmO2(IO3)2", "space_group": "P2_1/c", "property": "orbital make-up of the electronic states", "method": {"name": "r²SCAN+rVV10, with Löwdin's projections of the states", "program": "our DFT code", "known_error": "In our tests on 61 crystals, our DFT code and VASP agreed within 0.05 eV on a centre and 1 point on a share nine times in ten, but another choice of orbitals often changes a share by 10 to 60% of itself, and typically moves a centre by 0.1 eV, or by 0.3 for an early metal's d and 0.7 for a metal's p."}, "notes": ["Our DFT code projects the states on free atoms' orbitals, made orthogonal by Löwdin's method, and our own script averages over energy, so counts and shares are approximate.", "A shell's centre is the mean energy of the middle 80% of its filled states, over all its element's atoms, and its marks are the means around their 10% and 90% points. Its count includes its share of the bonds, so a formally empty shell has one too.", "What a shell has below the lowest energy that is counted, as in the 2s bands of N, O and F, is left out, so its count can be short.", "Energies are from the valence-band top, and states are counted down to −12 eV. A shell may have gaps between its marks, so its centre is a mean and needn't be a level. Weight in a distant band can pull a mark far out, and the centre too.", "In reality the 5f states of Am are much changed by spin–orbit coupling and by correlation, which are left out, so their figures are only a rough guide.", "The shares of the highest filled and the lowest empty state are means over any states that are degenerate with them. Those within 0.3 eV can differ, since a flatter band nearby can outweigh that state.", "The rest of the states lies in shells that aren't named, such as most elements' outer s, or in no orbital, as between the atoms. Most metals' empty p shells aren't projected on, so their neighbours' counts and shares take in part of that weight.", "The d shell of Am is wide enough to take in part of the neighbours' states, so its weight in the filled states can be too high.", "These states are calculated without spin–orbit coupling, which would split I 5p.", "The remaining notes are on the crystal's structure and ground state.", "Nearly all the compounds of Am from which the hull is built are copies of like elements' compounds, so a missing competing phase is likelier than usual.", "A partly filled 5f shell has several states in r²SCAN, and a calculation can end in one that is up to 0.1 eV per atom above the lowest, with another gap and another ranking of the magnetic orders. In our tests against measurement, r²SCAN bound trivalent americium too weakly, by about 0.8 eV for each Am atom, and tetravalent by 0.4. So it can make americium divalent where it really isn't.", "The ground state's moments on americium are the spins alone, without the orbital moments that spin–orbit coupling brings. In trivalent americium, the usual kind, the orbital moment cancels the spin, so americium may really have no moment.", "r²SCAN puts the filled 5f levels of americium too high and the empty ones too low, so the real gap may be much wider than r²SCAN's, as it was by 1.5 to 2 eV in our tests of three dioxides.", "With spin–orbit coupling a gap in r²SCAN+rVV10 is usually too narrow, so it needn't be nearer the real one than the gap without.", "r²SCAN+rVV10 can choose the wrong magnetic order, or give one to a crystal that really has none."], "caution": "The crystal's structure or ground state is in some doubt; see the notes after the results.", "values": {"filled_shells": {"Am 6d": {"electrons_per_atom": 1.5, "centre_eV": -3.42, "lower_mark_eV": -5.3, "upper_mark_eV": -1.6}, "Am 5f": {"electrons_per_atom": 5.9, "centre_eV": -1.4, "lower_mark_eV": -3.2, "upper_mark_eV": -0.2}, "I 5p": {"electrons_per_atom": 2.2, "centre_eV": -4.84, "lower_mark_eV": -7.4, "upper_mark_eV": -1.8}, "O 2p": {"electrons_per_atom": 4.7, "centre_eV": -2.25, "lower_mark_eV": -5.2, "upper_mark_eV": -0.4}}, "shares_within_0.3_eV_of_the_valence_band_top_percent": {"O 2p": 62, "Am 5f": 29, "I 5p": 3, "Am 6d": 1, "the rest": 6}, "shares_within_0.3_eV_of_the_conduction_band_bottom_percent": {"Am 5f": 81, "O 2p": 13, "I 5p": 2, "the rest": 4}, "shares_of_the_highest_filled_state_percent": {"O 2p": 78, "Am 5f": 9, "I 5p": 4, "Am 6d": 1, "the rest": 8}, "shares_of_the_lowest_empty_state_percent": {"Am 5f": 84, "O 2p": 8, "I 5p": 3, "the rest": 5}}, "structure": {"cell": {"a": 4.2, "b": 17.04, "c": 5.418, "beta": 117.98}, "sites": [["Am", "2a", 0, 0, 0], ["I", "4e", 0.4256, 0.1632, 0.759], ["O", "4e", 0.1423, 0.6327, 0.7206], ["O", "4e", 0.1872, 0.045, 0.3247], ["O", "4e", 0.44, 0.0653, 0.9125], ["O", "4e", 0.4047, 0.7185, 0.4216]], "relaxed_in": "r²SCAN+rVV10", "starting_structure": "a guess, made by putting other elements into another crystal's structure, with its cell estimated from like compounds, by learned potentials and a fit to DFT's volumes"}, "ground_state": {"method": "r²SCAN+rVV10", "program": "our DFT code", "energy_above_hull_meV_per_atom": 16, "magnetic_order": "antiferromagnetic"}, "notes_on_the_results": {"notes": ["The remaining notes are on the crystal's structure and ground state.", "The ground state's band edges weren't searched for again with spin–orbit coupling, so its gap with that may be too wide."]}, "run_times": {"this_property": ["Our DFT code, r²SCAN+rVV10 single point with density of states (44 atoms, 60 k-points, 352-point k-mesh for the density of states, spin-polarised): 9.4 min on 16 vCPUs (Intel Xeon)."]}}